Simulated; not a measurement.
{"formula": "Ag2HPO4", "space_group": "P3_112", "property": "Pockels effect", "method": {"name": "r²SCAN perturbation theory for χ⁽²⁾, the Raman tensors, the Born charges and the vibrations at Γ, in a clamped cell at 0 K and at low optical frequency", "program": "The DFT code, with our own scripts for combining those by Veithen, Gonze and Ghosez's formula", "known_error": "In our tests of χ⁽²⁾, from which the electrons' part follows, on 17 crystals with gaps over 1.5 eV in r²SCAN, a main entry was typically 15% from the one measured with infrared light and at worst 3 times it, in NaNO₂, and small entries were far rougher."}, "notes": ["The electrons' response keeps r²SCAN's own gap, which is about 1.8 eV on its k-mesh, though a mesh can miss the band edges. The electrons' part of r doesn't rest on the vibrations, and is given for its own best directions.", "The groups that contain hydrogen are held in one orientation here. In a real crystal such groups often turn or are disordered, which can average their share of the effect away.", "The remaining notes are on the crystal's structure and ground state.", "r²SCAN puts Cu's and Ag's filled d levels too high, so such a compound's gap is typically 0.8 to 1.5 eV too narrow, and can close."], "caution": "Some of these results are doubtful; see the notes after them.", "values": {"largest_r_pm_per_V": null, "largest_n3r_pm_per_V": null, "largest_n3r_over_the_permittivity_along_the_field_pm_per_V": null, "largest_electrons_part_pm_per_V": 0.44, "refractive_indices_for_light_polarised": {"across c": 1.868, "along c": 1.876}}, "measured": ["Measured on Ag2HPO4 (phase not stated): refractive index 1.8036 (at 589 nm, in the basal plane, 298 K).", "Measured on Ag2HPO4 (phase not stated): refractive index 1.7983 (single crystal, at 589 nm, along c, hexagonal, relative to air).", "Measured on Ag2HPO4 (phase not stated): refractive index 1.8036 (single crystal, at 589 nm, in the basal plane, hexagonal, relative to air)."], "structure": {"cell": {"a": 6.319, "c": 8.628}, "sites": [["Ag", "3a", 0.0695, 0.9305, "1/3"], ["Ag", "3a", 0.8003, 0.1997, "1/3"], ["H", "3b", 0.352, 0.648, "5/6"], ["P", "3a", 0.4923, 0.5077, "1/3"], ["O", "6c", 0.1778, 0.4687, 0.8819], ["O", "6c", 0.4065, 0.1466, 0.7466]], "relaxed_in": "r²SCAN", "starting_structure": "a measured one from the Crystallography Open Database"}, "ground_state": {"method": "r²SCAN", "program": "dft", "energy_above_hull_meV_per_atom": 4, "magnetic_order": "none"}, "notes_on_the_results": {"notes": ["No r is given. A vibration at Γ is imaginary, at 644i cm⁻¹, so in r²SCAN the crystal would distort, unless zero-point motion or heat holds it. The ions' response is given only at a minimum. That vibration's kinetic energy is 68% H and 23% P. Moving the atoms along the vibration at 644i cm⁻¹ would lower the space group to P3_1."]}, "run_times": {"this_property": ["r²SCAN DFPT Raman tensors and χ⁽²⁾ with their ground state (24 atoms, 48 k-points, further k-points of its own for the field's response): 2.3 min on 16 vCPUs (AMD EPYC).", "r²SCAN DFPT Γ-point phonons, permittivity and Born charges with their ground state (24 atoms, 81 k-points, further k-points of its own for the field's response): 2.0 min on 16 vCPUs (AMD EPYC).", "Together these used 68 vCPU-minutes."]}}